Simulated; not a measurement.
{"formula": "Sr2Zn4InAl3", "space_group": "P-4m2", "property": "plasma frequency and Fermi velocity", "method": {"name": "r²SCAN", "program": "The DFT code and BoltzTraP2 26.3.1", "known_error": "In our tests on 28 metals, its plasma frequencies missed the measured ones by 13% in the median and were mostly too high, most of all in the magnets Fe and FeSn, at 1.7 and 2.6 times the measured."}, "notes": ["BoltzTraP2 interpolated the bands from 594 irreducible k-points. The sums over the Fermi surface are at 300 K, without spin–orbit coupling. The plasma frequency is Drude's, unscreened. All electrons are taken to have one mean free path λ, which isn't calculated. Correlations that make electrons heavier are left out."], "structure": {"cell": {"a": 4.395, "c": 11.089}, "sites": [["Sr", "2g", 0, 0.5, 0.2415], ["Zn", "1a", 0, 0, 0], ["Zn", "1b", 0.5, 0.5, 0], ["Zn", "2g", 0, 0.5, 0.6448], ["In", "1c", 0.5, 0.5, 0.5], ["Al", "1d", 0, 0, 0.5], ["Al", "2g", 0, 0.5, 0.8752]], "relaxed_in": "r²SCAN", "starting_structure": "a calculated one from the Alexandria database"}, "values": {"plasma_frequency_eV": 5.78, "rms_fermi_velocity_1e5_m_per_s": 8.8, "resistivity_times_mean_free_path_1e-16_ohm_m2": 13.4, "lowest_plasma_frequency_eV": 5.5, "highest_plasma_frequency_eV": 5.91, "resistivity_times_mean_free_path_along_best_axis_1e-16_ohm_m2": 12.7, "resistivity_times_mean_free_path_along_worst_axis_1e-16_ohm_m2": 15.2}, "ground_state": {"method": "r²SCAN", "program": "dft", "energy_above_hull_meV_per_atom": 49, "magnetic_order": "none"}, "notes_on_the_results": {"notes": ["The plasma frequency is 5.91 eV in the ab plane and 5.50 along c, with a root mean square of 5.78. On their own k-mesh, these sums have 0.35 states per eV and atom at the Fermi level.", "The resistivity times λ is 12.7 × 10⁻¹⁶ Ω m² in the ab plane and 15.2 along c, with a harmonic mean of 13.4."]}, "run_times": {"this_property": ["r²SCAN single point with band energies (10 atoms, 200 k-points, bands at 50 k-points): 24 s on 4 vCPUs (AMD EPYC).", "r²SCAN single point with band energies, 6 runs (10 atoms, 200 k-points): from 14 s (bands at 105 k-points) to 28 s (bands at 320 k-points) on 16 vCPUs, summing to 2.2 min.", "BoltzTraP2, band interpolation and Boltzmann transport, 4 runs (10 atoms, 6 bands): from 10 s (50 irreducible k-points) to 12 s (252 irreducible k-points) on 4 vCPUs (Intel Xeon), summing to 45 s.", "Together these used 40 vCPU-minutes."]}}